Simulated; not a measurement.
{"material": "amorphous Si₀.₇Sn₀.₃O₂ on GaN", "family": "amorphous insulators on GaN and silicon carbide", "design": {"channel": "GaN", "host": "Si", "guest": "Sn", "share": 0.3, "nitrogen": 0}, "what": "one cell of amorphous Si₀.₇Sn₀.₃O₂", "formula": "Sn11O74Si26", "method": "Quenched from the melt with the learned potential PET-MAD, which also gave the vibrations, and relaxed with its cell in r²SCAN (our DFT code). The gap with vibrations is from one snapshot, so its difference from the gap at rest is noisy. A gap is at Γ. It passes over one filled level for every 20 anions, and up to as many empty ones that are spread over fewer than ten atoms. The optical permittivity is from r²SCAN in VASP.", "check_against_measurements": {"summary": "Barriers for holes were compared with 18 photoemission values from three groups, mostly of simple oxides on GaN. A change of insulator within one group's values was 0.63 eV off, against 1.03 eV for predicting no change, but among the metal oxides alone it was hardly better than predicting no change. Barriers for electrons failed the same check (1.6 eV off, no better than no change), and oxynitrides, the interface's own dipole and the other properties are unchecked.", "properties": {"barrier for holes": {"bar": "missed, with an error in a change of 0.63 eV, where 0.5 was allowed and predicting no change gives 1.03", "least_change_taken_as_resolved": "0.65 eV"}}, "failed": {"barrier for electrons": "an error in a change of 1.63 eV, against a bar of 0.50 and 1.60 for predicting no change"}}, "known_limit": "Against 12 measured cases on GaN and SiC, ten of this method's conduction edges were within about 0.8 eV, as often high as low. MgO's was about 3 eV too low, and that of an oxide of Al and Ti 1.5 eV too high. So a change in the barrier for electrons between insulators was no better than predicting none.", "caveats": ["By our own rule, a cell is partly crystallised if its cations' strongest Bragg peak is over half a perfect crystal's. Glassy ones have 0.15 to 0.4 of it, and some lie between.", "The hybrid's gaps of these glasses can miss those of real films by about 2 eV either way. Silica's is 9.9 eV against a measured 8.9 (Afanas'ev and Stesmans, 2000), and MgO's barriers on GaN are 2.3 eV for holes and 0.1 for electrons, against a measured 1.2 and 2.8 (Supardan and colleagues, 2019)."], "quench_ps": 13.8, "partly_crystallised": false, "density_g_cm3": 2.977, "optical_permittivity_zz": 2.346, "gap_ev": {"r2scan": 3.525, "hse06": 4.676, "dielectric_dependent_pbe0": 7.277, "dielectric_dependent_pbe0_with_vibrations": 6.915}, "cations": {"Si": {"anions_around": 4.0, "median_bond_angstrom": 1.623}, "Sn": {"anions_around": 4.545, "median_bond_angstrom": 1.961}}, "largest_force_left_ev_angstrom": 0.024, "structure_from_learned_potential": {"lattice_angstrom": [[12.248, 0.0, 0.0], [0.0, 12.248, 0.0], [0.0, 0.0, 12.248]], "sites_fractional": [["Si", 0.0402, 0.226, 0.3208], ["O", 0.0366, 0.7296, 0.7237], ["Sn", 0.6172, 0.355, 0.4279], ["O", 0.7229, 0.2412, 0.472], ["O", 0.3445, 0.4568, 0.573], ["Si", 0.6657, 0.915, 0.6663], ["Si", 0.2236, 0.482, 0.0294], ["O", 0.1977, 0.2179, 0.9993], ["O", 0.4935, 0.9066, 0.111], ["O", 0.196, 0.9727, 0.463], ["O", 0.6112, 0.3287, 0.9335], ["Si", 0.3083, 0.2549, 0.0612], ["Sn", 0.8018, 0.5036, 0.7944], ["O", 0.9317, 0.8693, 0.8519], ["O", 0.2355, 0.8475, 0.6402], ["O", 0.4274, 0.6547, 0.6767], ["O", 0.5526, 0.9843, 0.6763], ["O", 0.3218, 0.3886, 0.0064], ["O", 0.2284, 0.6793, 0.507], ["Si", 0.3148, 0.2149, 0.7007], ["O", 0.2991, 0.2714, 0.1886], ["O", 0.3051, 0.7106, 0.8306], ["Si", 0.2722, 0.8314, 0.7643], ["Si", 0.3732, 0.3446, 0.5094], ["O", 0.5094, 0.0411, 0.8769], ["O", 0.6888, 0.6106, 0.8002], ["O", 0.7698, 0.3945, 0.6801], ["O", 0.8722, 0.3894, 0.481], ["O", 0.2448, 0.9669, 0.2527], ["O", 0.6362, 0.095, 0.0724], ["Si", 0.7487, 0.0247, 0.0815], ["Sn", 0.2309, 0.3916, 0.2815], ["O", 0.1629, 0.8498, 0.8422], ["O", 0.8251, 0.1012, 0.158], ["O", 0.2205, 0.5389, 0.3512], ["Si", 0.0355, 0.7903, 0.8391], ["Si", 0.8477, 0.2299, 0.1784], ["O", 0.114, 0.4769, 0.7113], ["Sn", 0.9877, 0.824, 0.3888], ["O", 0.1328, 0.0582, 0.8698], ["O", 0.7848, 0.2961, 0.083], ["O", 0.5927, 0.4557, 0.307], ["Sn", 0.6076, 0.8416, 0.2], ["Si", 0.0566, 0.456, 0.8294], ["O", 0.3805, 0.3005, 0.7758], ["O", 0.7244, 0.8053, 0.8953], ["Si", 0.4278, 0.6381, 0.8069], ["Si", 0.9367, 0.2249, 0.8655], ["Si", 0.804, 0.9099, 0.8659], ["Sn", 0.0209, 0.5921, 0.6449], ["O", 0.1859, 0.2052, 0.732], ["Si", 0.1108, 0.1186, 0.9859], ["O", 0.038, 0.9519, 0.3122], ["O", 0.7385, 0.9052, 0.135], ["Sn", 0.488, 0.0516, 0.0343], ["Si", 0.1437, 0.92, 0.5729], ["Si", 0.7979, 0.4595, 0.5664], ["O", 0.126, 0.0279, 0.0807], ["Si", 0.1543, 0.0067, 0.3405], ["O", 0.9454, 0.1983, 0.4133], ["O", 0.8334, 0.8413, 0.3756], ["O", 0.1685, 0.4505, 0.1416], ["O", 0.3776, 0.9023, 0.7892], ["O", 0.9892, 0.171, 0.9758], ["O", 0.4277, 0.2235, 0.0058], ["O", 0.056, 0.7175, 0.9492], ["O", 0.7874, 0.447, 0.9406], ["O", 0.0424, 0.5828, 0.4884], ["O", 0.3324, 0.0603, 0.0777], ["O", 0.6134, 0.6836, 0.2184], ["O", 0.7129, 0.911, 0.544], ["O", 0.8602, 0.5661, 0.6208], ["O", 0.7995, 0.2896, 0.2894], ["Sn", 0.6078, 0.609, 0.3622], ["O", 0.0955, 0.3406, 0.348], ["O", 0.4621, 0.6423, 0.4163], ["Sn", 0.4572, 0.3598, 0.9007], ["O", 0.3725, 0.0964, 0.7117], ["O", 0.0385, 0.848, 0.5392], ["O", 0.3498, 0.3509, 0.3817], ["O", 0.0895, 0.7139, 0.3329], ["O", 0.8014, 0.0016, 0.9599], ["O", 0.1397, 0.4809, 0.9274], ["O", 0.9794, 0.2334, 0.2014], ["O", 0.9749, 0.1519, 0.761], ["O", 0.6907, 0.7088, 0.457], ["O", 0.28, 0.6018, 0.0342], ["O", 0.1068, 0.0149, 0.6576], ["O", 0.6236, 0.8896, 0.3521], ["Si", 0.2419, 0.9736, 0.1212], ["Si", 0.1001, 0.1068, 0.7506], ["O", 0.3104, 0.2481, 0.5736], ["O", 0.259, 0.8528, 0.0709], ["O", 0.9958, 0.3421, 0.8467], ["O", 0.6365, 0.7911, 0.7013], ["Si", 0.1464, 0.6247, 0.4153], ["O", 0.6851, 0.4893, 0.5016], ["Si", 0.4553, 0.0087, 0.763], ["Si", 0.7137, 0.837, 0.4334], ["Sn", 0.3677, 0.6074, 0.535], ["Si", 0.7412, 0.3258, 0.9617], ["O", 0.9568, 0.5474, 0.8166], ["O", 0.1359, 0.136, 0.3283], ["O", 0.5197, 0.7155, 0.8642], ["O", 0.502, 0.3141, 0.5245], ["Si", 0.6442, 0.7312, 0.8181], ["O", 0.8068, 0.2415, 0.8788], ["O", 0.7599, 0.9585, 0.7504], ["Sn", 0.2124, 0.7341, 0.9816], ["Si", 0.839, 0.2758, 0.4172], ["O", 0.434, 0.5167, 0.8546]]}, "structure_after_r2scan": {"lattice_angstrom": [[12.006, 0.451, -0.628], [0.451, 12.305, -0.085], [-0.628, -0.085, 12.208]], "sites_fractional": [["Si", 0.0459, 0.2287, 0.3358], ["O", 0.052, 0.7189, 0.7294], ["Sn", 0.5861, 0.3776, 0.4379], ["O", 0.7123, 0.2654, 0.4515], ["O", 0.3274, 0.4849, 0.5742], ["Si", 0.6381, 0.9122, 0.6637], ["Si", 0.2235, 0.4798, 0.0434], ["O", 0.2029, 0.2186, 0.0156], ["O", 0.5158, 0.8866, 0.059], ["O", 0.2037, 0.9498, 0.4724], ["O", 0.602, 0.3021, 0.9231], ["Si", 0.3186, 0.254, 0.0803], ["Sn", 0.8011, 0.4869, 0.7893], ["O", 0.9342, 0.8666, 0.8455], ["O", 0.2385, 0.8278, 0.655], ["O", 0.4192, 0.6547, 0.693], ["O", 0.5246, 0.9896, 0.6718], ["O", 0.3284, 0.3846, 0.027], ["O", 0.2281, 0.7073, 0.4747], ["Si", 0.2927, 0.2248, 0.6962], ["O", 0.3192, 0.2685, 0.2091], ["O", 0.3235, 0.7159, 0.8575], ["Si", 0.2774, 0.832, 0.7838], ["Si", 0.3801, 0.3688, 0.535], ["O", 0.5057, 0.0599, 0.8736], ["O", 0.6973, 0.6086, 0.7533], ["O", 0.804, 0.4053, 0.6514], ["O", 0.8508, 0.4154, 0.4397], ["O", 0.2502, 0.9685, 0.2647], ["O", 0.643, 0.0765, 0.0924], ["Si", 0.7611, 0.0038, 0.0911], ["Sn", 0.2401, 0.3897, 0.2926], ["O", 0.166, 0.8542, 0.8521], ["O", 0.8481, 0.0834, 0.1559], ["O", 0.2205, 0.5434, 0.3428], ["Si", 0.0451, 0.7873, 0.841], ["Si", 0.8547, 0.214, 0.17], ["O", 0.1041, 0.4631, 0.7173], ["Sn", 0.9721, 0.8333, 0.3829], ["O", 0.157, 0.0781, 0.858], ["O", 0.7974, 0.2744, 0.0601], ["O", 0.5623, 0.4697, 0.3081], ["Sn", 0.6169, 0.8309, 0.1822], ["Si", 0.0501, 0.4524, 0.8317], ["O", 0.3447, 0.2998, 0.7945], ["O", 0.7418, 0.7836, 0.8843], ["Si", 0.4368, 0.6293, 0.8218], ["Si", 0.9345, 0.2237, 0.8497], ["Si", 0.8024, 0.8957, 0.864], ["Sn", 0.0252, 0.5896, 0.6393], ["O", 0.159, 0.2149, 0.6959], ["Si", 0.125, 0.12, 0.9785], ["O", 0.0427, 0.9406, 0.3053], ["O", 0.7608, 0.8858, 0.1492], ["Sn", 0.4932, 0.0463, 0.0305], ["Si", 0.1469, 0.9059, 0.576], ["Si", 0.8014, 0.4822, 0.5424], ["O", 0.1437, 0.0221, 0.0664], ["Si", 0.1573, 0.9949, 0.35], ["O", 0.9451, 0.2222, 0.4168], ["O", 0.8214, 0.8873, 0.3958], ["O", 0.1679, 0.442, 0.1461], ["O", 0.3756, 0.9116, 0.8055], ["O", 0.9946, 0.1663, 0.9618], ["O", 0.4327, 0.2146, 0.0223], ["O", 0.0744, 0.7187, 0.9548], ["O", 0.7578, 0.4395, 0.9267], ["O", 0.0824, 0.5644, 0.5003], ["O", 0.3543, 0.0519, 0.1073], ["O", 0.5976, 0.6787, 0.2103], ["O", 0.6735, 0.9084, 0.5413], ["O", 0.8678, 0.5874, 0.5824], ["O", 0.7874, 0.2765, 0.2647], ["Sn", 0.5992, 0.6197, 0.3616], ["O", 0.1153, 0.3342, 0.3587], ["O", 0.4702, 0.6687, 0.4397], ["Sn", 0.4451, 0.3515, 0.9133], ["O", 0.3444, 0.1003, 0.7074], ["O", 0.0374, 0.8425, 0.5364], ["O", 0.38, 0.3641, 0.4011], ["O", 0.0432, 0.6973, 0.3314], ["O", 0.7955, 0.9791, 0.966], ["O", 0.1404, 0.4758, 0.9325], ["O", 0.9862, 0.2303, 0.2086], ["O", 0.9688, 0.1504, 0.7459], ["O", 0.709, 0.7196, 0.4287], ["O", 0.2838, 0.5928, 0.0579], ["O", 0.1097, 0.0073, 0.6542], ["O", 0.6049, 0.8962, 0.3293], ["Si", 0.26, 0.9717, 0.1345], ["Si", 0.0993, 0.1105, 0.7345], ["O", 0.315, 0.2722, 0.5794], ["O", 0.2864, 0.8462, 0.0949], ["O", 0.9848, 0.3433, 0.8444], ["O", 0.605, 0.7949, 0.7022], ["Si", 0.1414, 0.626, 0.4084], ["O", 0.6693, 0.5137, 0.4997], ["Si", 0.4397, 0.0156, 0.7641], ["Si", 0.7002, 0.8514, 0.4254], ["Sn", 0.3667, 0.6301, 0.5377], ["Si", 0.7351, 0.3129, 0.944], ["O", 0.9472, 0.549, 0.8204], ["O", 0.1333, 0.1244, 0.358], ["O", 0.5457, 0.6893, 0.8747], ["O", 0.5153, 0.3536, 0.5712], ["Si", 0.6489, 0.7193, 0.8064], ["O", 0.8006, 0.2428, 0.851], ["O", 0.7403, 0.9493, 0.7513], ["Sn", 0.2329, 0.7339, 0.9998], ["Si", 0.8244, 0.2921, 0.3952], ["O", 0.4322, 0.5092, 0.8687]]}, "run_times": ["r²SCAN and HSE06 on the channel's crystal in our DFT code (4 atoms): 11 s on 16 vCPUs (Intel Xeon).", "melt, quench and vibrations of the glass with PET-MAD, 6 runs (111 atoms): 986 to 2,793 s each on 4 vCPUs (AMD EPYC, Intel Xeon).", "r²SCAN relaxation of the glass in our DFT code, 6 runs (111 atoms): 178 to 680 s each on 16 vCPUs (AMD EPYC, Intel Xeon).", "levels of the glass in our DFT code, once with HSE06 and twice with dielectric-dependent PBE0, 6 runs (111 atoms): 250 to 629 s each on 16 vCPUs (AMD EPYC, Intel Xeon).", "melt and quench of the insulator on the channel with PET-MAD, 10 runs (297 atoms): 581 to 1,803 s each on 16 vCPUs (AMD EPYC, Intel Xeon).", "r²SCAN relaxation of the stack in our DFT code, 10 runs (387 atoms): 450 to 1,264 s each on 16 vCPUs (AMD EPYC, Intel Xeon)."]}